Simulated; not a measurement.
{"formula": "KAg11V4O16", "space_group": "Pbca", "property": "a calculation that gave no result", "of": "relaxed structure and ground state", "method": {"name": "PBE", "program": "VASP 6.6.1", "in_general": "The crystal is relaxed with density functional theory in VASP, a plane-wave PAW code, using PBE, a GGA functional, with spin. DFT starts from a learned potential's guess (PET-MAD or PET-OMat) where that lies near the starting structure, and from the starting structure too where the guess goes far. A few collinear magnetic orders are tried wherever a moment survives, and the relaxation keeps the starting symmetry unless such an order lowers it. All this is at 0 K, for perfectly ordered crystals, without zero-point energy, spin–orbit coupling, a Hubbard U or long-range dispersion forces. VASP gives the energies, forces and stresses, and our own optimiser moves the atoms and the cell, with the stress corrected for the finite cutoff."}, "notes": ["Its times may leave out other runs that it had begun."], "structure": {"relaxed_in": null, "starting_structure": "a measured one from the Crystallography Open Database", "before_relaxation": {"space_group": "Pbca", "cell": {"a": 10.545, "b": 16.533, "c": 10.629}, "sites": [["K", "4a", 0, 0, 0], ["Ag", "4b", 0, 0, 0.5], ["Ag", "8c", 0.0185, 0.133, 0.2771], ["Ag", "8c", 0.0263, 0.632, 0.7862], ["Ag", "8c", 0.2149, 0.6259, 0.9903], ["Ag", "8c", 0.2156, 0.1233, 0.4781], ["Ag", "8c", 0.2449, 0.2462, 0.7547], ["V", "8c", 0.0012, 0.2316, 0.9866], ["V", "8c", 0.2405, 0.001, 0.7363], ["O", "8c", 0.0813, 0.6674, 0.421], ["O", "8c", 0.0836, 0.0002, 0.6836], ["O", "8c", 0.0892, 0.2055, 0.5844], ["O", "8c", 0.104, 0.1804, 0.8909], ["O", "8c", 0.104, 0.7136, 0.1089], ["O", "8c", 0.185, 0.0844, 0.1836], ["O", "8c", 0.1846, 0.5846, 0.6779], ["O", "8c", 0.2436, 0.0029, 0.8977]]}}, "notes_on_the_results": {"notes": ["It was stopped before it finished."]}, "run_times": {"this_calculation": ["The learned potential PET-OMat, first guess at the structure, which DFT may not use (128 atoms): 26 s on 4 vCPUs (AMD EPYC).", "VASP, PBE single point, 7 runs (128 atoms): from 67 min (8 k-points, light settings) to 4.4 h (16 k-points) on 32 vCPUs (AMD EPYC), summing to 19 h.", "The learned potential PET-OMat, finite-difference Hessian to precondition DFT's relaxation, 2 runs (128 atoms): 43 to 54 s each on 4 vCPUs (AMD EPYC).", "VASP, PBE relaxation, 2 runs (128 atoms): 5.8 h (8 k-points, 3 steps) and 9.2 h (4 k-points, 9 steps) on 32 vCPUs (AMD EPYC).", "VASP, PBE single point with band energies, unfinished (128 atoms, 18 k-points): 10 h on 32 vCPUs (AMD EPYC).", "Together these used 1403 vCPU-hours."]}}